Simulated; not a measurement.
{"title": "AsH₂C(CH₃)₃(g) → AsHC(CH₃)₃* + H*, at two bonded surface atoms (bare Al and bare As) on AlAs(110)", "sort": "dissociative adsorption", "process": "epitaxy on AlAs from the vapour, or its doping, pretreatment or contamination", "equation": "AsH₂C(CH₃)₃(g) → AsHC(CH₃)₃* + H*", "surface": "AlAs(110): unreconstructed, and the face of cleavage rather than the usual one of growth. It is clean. The site is two bonded surface atoms (Al and As), which are bare. In the equation, * marks a group on the surface.", "molecules": ["tert-butylarsine"], "series": [{"series": "dissociative adsorption, as the reaction changes (crystal: AlAs; face: (110); cover of the other sites: none; at two bonded surface atoms (bare Al and bare As))", "what_changes": "the reaction", "here": "AsH₂C(CH₃)₃(g) → AsHC(CH₃)₃* + H*"}, {"series": "dissociative adsorption, as the crystal changes (reaction: AsH₂C(CH₃)₃(g) → AsHC(CH₃)₃* + H*; face: (110); cover of the other sites: none; site: two bonded surface atoms)", "what_changes": "the crystal", "here": "AlAs, at two bonded surface atoms (bare Al and bare As)"}, {"series": "dissociative adsorption, as the face changes (reaction: AsH₂C(CH₃)₃(g) → AsHC(CH₃)₃* + H*; crystal: AlAs; cover of the other sites: none)", "what_changes": "the face", "here": "(110), at two bonded surface atoms (bare Al and bare As)"}], "method": {"slab": "The slab has 5 atomic layers, and was built at the bulk's r²SCAN+rVV10 lattice constants. Its lowest layer is held, as is the underside's ending of H. The top's reconstruction and cover were chosen, and weren't tested against others. For this record DFT relaxed all but the 24 held atoms of the slab's 72 (Al₃₀As₃₀H₁₂), in a periodic cell of 12.02 by 11.33 Å at 90° (1.36 nm²) that is 27.5 Å high.", "dft": "Plane-wave PAW DFT in our DFT code, with a cutoff of 510 eV (around which the plane waves fade out), a 2×2 mesh of k-points shifted from Γ by 0.5 and 0.5 of a step, Gaussian smearing of 0.02 eV and a dipole correction. Each gas is one molecule in a box, at the same cutoff. Structures were converged on r²SCAN+rVV10's own forces, to 0.03 eV/Å unless a doubt says otherwise, by our optimiser, in which a learned potential only chooses the next point. Each energy is then a single point with a search for lower electronic states, magnetic ones included. The values in HSE06-D3(BJ), rev-vdW-DF2, RPBE and ωB97M-V are such single points on r²SCAN+rVV10's structures, and not those methods' own minima or saddles. RPBE has no dispersion term, so can put a state that dispersion binds, as it does a large adsorbed molecule, far too high.", "search": "Paths were searched with the potential PET-MAD (PET-MAD-S 1.6, learned from r²SCAN without spin), with D3(BJ) added. From 2 choices of reacting atoms it relaxed 112 poses with the bonds half made, tried to climb from 16 of them to saddles, and drove the bonds from 10 other starts, and found 22 paths, repeats included. The choices were of these sorts: AsHC(CH₃)₃ goes to the Al atom and H to the As atom; AsHC(CH₃)₃ goes to the As atom and H to the Al atom. 3 of the lowest paths were then tried in DFT. The record gives one that runs downhill from the gas if there is one, and otherwise the lowest, preferring those without side reactions. Each saddle has a negative curvature in DFT, and was followed down on both sides. A lower path, or another reaction altogether, may exist. Any barrier between the gas and the path's start wasn't searched for in DFT.", "zero_point_terms": "They are harmonic, from the vibrations of 10 atoms at and around the reacting bonds, with all the others held. Each is for r²SCAN+rVV10's own states, and needn't suit a method whose value is between others. None is given for a value whose free molecule isn't wholly among those atoms.", "warnings": "The optimiser's points go through the program's interface for dynamics, which can warn of a trajectory's energy whenever the search jumps to an unrelated structure. A real change of electronic state at a given structure shows against its single point, and is then listed as a doubt."}, "known_errors": ["This sort of step missed our check against measurements. Against 3 measured activation energies of hydrides' and HCl's sticking on Si(001) and Ge(001), with zero-point terms added and the lowest of our mechanisms for each, r²SCAN+rVV10 was off by 0.33 eV on average (98% of their mean size), and too low in each. On the same structures the error was 0.26 eV (77%) in HSE06-D3(BJ), 0.21 eV (62%) in rev-vdW-DF2, 0.19 eV (57%) in RPBE. An apparent activation energy of sticking is only a rough measure of the saddle's energy from the gas.", "In 94 random steps of this kind, a second search with two to four times the tries found a path more than 0.1 eV lower, or one with no barrier, in 6, where barriers averaged 1.0 eV. Six slower ones hadn't ended, and neither search can find a mechanism that wasn't among its routes.", "On our structures, mostly of non-metals, VASP's single points repeated 133 of r²SCAN+rVV10's barriers to 0.008 eV on average (1% of their mean size), and 159 reaction energies to 0.012 eV (1%). A finer k-mesh moved such values by under 0.01 eV on average (under 1%), and by 0.17 eV at most.", "Energies are electronic ones, extrapolated to no smearing, with no zero-point, thermal or entropy terms and no spin–orbit coupling. They hold for this slab and coverage, and the slab's size wasn't varied for this case."], "reacting_bonds": {"site_and_mechanism": "AsHC(CH₃)₃ goes to the Al atom and H to the As atom", "bonds_to_form": ["As73–Al8", "H87–As4"], "bonds_to_break": ["As73–H87"]}, "outcome": "One saddle was found on the path.", "values": [{"quantity": "barrier", "definition": "The energy of the saddle less that of the adsorbed complex. The path itself starts 0.11 eV above the latter, and no barrier between those two was calculated.", "eV": {"r²SCAN+rVV10": 1.22, "HSE06-D3(BJ)": 1.29, "rev-vdW-DF2": 1.15, "RPBE": 1.15, "ωB97M-V": 1.56}, "agreement": "The slab's 4 methods with dispersion span 0.41 eV, or 34% of r²SCAN+rVV10's value.", "zero_point_term_to_add_eV": {"r²SCAN+rVV10": -0.11}}, {"quantity": "saddle's energy from the gas", "definition": "The energy of the saddle less that of the reactants apart. It's negative where the saddle lies below the gas's level.", "eV": {"r²SCAN+rVV10": 0.05, "HSE06-D3(BJ)": -0.12, "rev-vdW-DF2": 0.15, "RPBE": 0.86, "ωB97M-V": 0.35}, "agreement": "The slab's 4 methods with dispersion disagree on the sign, and span 0.47 eV. RPBE, without dispersion, has the same sign as r²SCAN+rVV10."}, {"quantity": "reverse barrier", "definition": "The energy of the saddle less that of the path's end.", "eV": {"r²SCAN+rVV10": 0.86, "HSE06-D3(BJ)": 0.94, "rev-vdW-DF2": 0.87, "RPBE": 0.82, "ωB97M-V": 1.21}, "agreement": "The slab's 4 methods with dispersion span 0.35 eV, or 41% of r²SCAN+rVV10's value.", "zero_point_term_to_add_eV": {"r²SCAN+rVV10": -0.08}}, {"quantity": "adsorption energy", "definition": "The energy of the adsorbed complex less that of the reactants apart. It's negative where the gas binds, before it reacts. Only places near the reacting sites were searched.", "eV": {"r²SCAN+rVV10": -1.17, "HSE06-D3(BJ)": -1.42, "rev-vdW-DF2": -1.0, "RPBE": -0.29, "ωB97M-V": -1.21}, "agreement": "The slab's 4 methods with dispersion agree on the sign, and span 0.42 eV, or 36% of r²SCAN+rVV10's value. RPBE, without dispersion, has the same sign as r²SCAN+rVV10."}, {"quantity": "reaction energy", "definition": "The energy of the path's end less that of the reactants apart. It's negative where the step releases energy. The product is the minimum in which this path ends, and may not be the lowest.", "eV": {"r²SCAN+rVV10": -0.81, "HSE06-D3(BJ)": -1.06, "rev-vdW-DF2": -0.72, "RPBE": 0.04, "ωB97M-V": -0.86}, "agreement": "The slab's 4 methods with dispersion agree on the sign, and span 0.34 eV, or 42% of r²SCAN+rVV10's value. RPBE, without dispersion, has the opposite sign to r²SCAN+rVV10."}, {"quantity": "reaction energy to the lowest product found", "definition": "The same equation's energy, to the lowest product of a separate search over sites and conformers, which a learned potential proposed and DFT relaxed. No path to that product was calculated. This case's series take this value. Its route or site, before it relaxed: AsHC(CH₃)₃ goes to the As atom and H to the Al atom. In it As4 is bonded to Al7, As73, Al16 and Al8; Al8 is bonded to H87, As5, As20 and As4; As73 is bonded to H88, C74 and As4; H87 is bonded to Al8.", "eV": {"r²SCAN+rVV10": -1.07, "HSE06-D3(BJ)": -1.33, "rev-vdW-DF2": -1.01, "RPBE": -0.14, "ωB97M-V": -1.11}, "agreement": "The slab's 4 methods with dispersion agree on the sign, and span 0.32 eV, or 30% of r²SCAN+rVV10's value. RPBE, without dispersion, has the same sign as r²SCAN+rVV10."}], "rate_constants": {"about": "log₁₀ of rates in s⁻¹ over one saddle at one site, by harmonic transition-state theory. Each takes its method's energies, and r²SCAN+rVV10's quantum vibrations of the atoms that the zero-point terms cover, with those under 50 cm⁻¹ raised to that. The spread is that of the methods with dispersion. It isn't the whole error, since tunnelling, other paths, anharmonic motion and the other atoms' entropy are left out. None is given where a barrier is too low for the theory, or from a molecule that the method binds by under 3kT. They haven't been checked against measurements, and aren't rates of growth or etching.", "tables": [{"of": "From the adsorbed complex over the saddle. The molecule can desorb instead, so this doesn't rank gases by how readily they react.", "rates": [{"celsius": 400, "log10_per_second": {"r²SCAN+rVV10": 4.4, "HSE06-D3(BJ)": 3.9, "rev-vdW-DF2": 4.9, "RPBE": 4.9, "ωB97M-V": 1.8}, "spread_in_decades": 3.1}, {"celsius": 550, "log10_per_second": {"r²SCAN+rVV10": 6.0, "HSE06-D3(BJ)": 5.5, "rev-vdW-DF2": 6.4, "RPBE": 6.4, "ωB97M-V": 3.9}, "spread_in_decades": 2.5}, {"celsius": 700, "log10_per_second": {"r²SCAN+rVV10": 7.1, "HSE06-D3(BJ)": 6.7, "rev-vdW-DF2": 7.4, "RPBE": 7.4, "ωB97M-V": 5.3}, "spread_in_decades": 2.1}]}, {"of": "Backwards from the path's end over the saddle.", "rates": [{"celsius": 400, "log10_per_second": {"r²SCAN+rVV10": 6.8, "HSE06-D3(BJ)": 6.2, "rev-vdW-DF2": 6.7, "RPBE": 7.2, "ωB97M-V": 4.2}, "spread_in_decades": 2.6}, {"celsius": 550, "log10_per_second": {"r²SCAN+rVV10": 7.9, "HSE06-D3(BJ)": 7.4, "rev-vdW-DF2": 7.9, "RPBE": 8.2, "ωB97M-V": 5.8}, "spread_in_decades": 2.1}, {"celsius": 700, "log10_per_second": {"r²SCAN+rVV10": 8.7, "HSE06-D3(BJ)": 8.3, "rev-vdW-DF2": 8.6, "RPBE": 8.9, "ωB97M-V": 6.9}, "spread_in_decades": 1.8}]}]}, "states": {"about": "All of these are r²SCAN+rVV10's, unless a key names another method. An atom's number is its place in the cell, and a bonded neighbour is any atom within about 1.3 times the sum of the covalent radii, which at a saddle can be a mere contact. Energies count from the surface before the step, with any arriving gas far away. An imaginary wavenumber is from DFT's curvature along a direction that the optimiser's model gave, so its size is a lower limit. Stiff vibrations are the harmonic ones above 1300 cm⁻¹, of the atoms around the reacting bonds alone. A slab's gap and edges are those of the whole thin slab at its k-points, surface states and underside included, so they aren't the material's own. Those points omit Γ, so they can overstate even the slab's gap, and serve only to compare states. Where a molecule has no bound empty level, its LUMO is a state of its box. The dipole is the whole cell's, and is positive where its positive end is on top.", "in_order": [{"state": "the surface before the step", "is": "a minimum", "bonded_neighbours_Å": {"As4": "Al7 2.41, Al8 2.41, Al16 2.46", "Al8": "As5 2.41, As20 2.41, As4 2.41"}, "bader_charges_e": {"As4": -1.93, "Al8": 1.97}, "gap_eV": {"r²SCAN+rVV10": 1.86, "HSE06-D3(BJ)": 2.21}, "band_edges_from_the_vacuum_eV": {"r²SCAN+rVV10": {"highest_filled": -5.81, "lowest_empty": -3.95}, "HSE06-D3(BJ)": {"highest_filled": -6.01, "lowest_empty": -3.8}}, "dipole_e_Å": 0.06}, {"state": "the arriving gas", "is": "a molecule of AsC₄H₁₁", "lengths_Å": {"As73–H87": 1.52}, "stiff_vibrations_per_cm": [2159, 2173], "bonded_neighbours_Å": {"As73": "H88 1.52, H87 1.52, C74 2.01", "H87": "As73 1.52"}, "bader_charges_e": {"As73": 0.73, "H87": -0.27}, "homo_lumo_gap_eV": {"r²SCAN+rVV10": 5.76, "HSE06-D3(BJ)": 5.99}}, {"state": "the adsorbed complex", "is": "a minimum off the path, the lowest that was found with the gas whole, which may lie at another site", "energy_eV": -1.17, "lengths_Å": {"As73–H87": 1.5, "As73–Al8": 2.58, "As73–As4": 3.76}, "stiff_vibrations_per_cm": [2231, 2256], "bonded_neighbours_Å": {"As4": "Al7 2.40, Al16 2.44, Al8 2.45", "Al8": "As20 2.45, As5 2.45, As4 2.45, As73 2.58", "As73": "H88 1.50, H87 1.50, C74 1.99, Al8 2.58", "H87": "As73 1.50"}, "bader_charges_e": {"As4": -1.94, "Al8": 2.06, "As73": 0.52, "H87": -0.22, "sum over the atoms from the gas": -0.01}, "gap_eV": {"r²SCAN+rVV10": 1.88, "HSE06-D3(BJ)": 2.23}, "dipole_e_Å": 0.74}, {"state": "the path's start", "is": "a minimum", "energy_eV": -1.07, "lengths_Å": {"As73–Al8": 2.59, "H87–As4": 3.28, "As73–H87": 1.51}}, {"state": "the saddle", "is": "a saddle", "energy_eV": 0.05, "lengths_Å": {"As73–Al8": 2.47, "H87–As4": 1.75, "As73–H87": 1.9}, "angles_deg": {"H87–As73–Al8": 75, "As73–H87–As4": 120}, "imaginary_wavenumber_per_cm": 649, "stiff_vibrations_per_cm": [2187], "bonded_neighbours_Å": {"As4": "H87 1.75, Al7 2.40, Al16 2.44, Al8 2.50", "Al8": "As20 2.43, As5 2.45, As73 2.47, As4 2.50", "As73": "H88 1.51, H87 1.90, C74 2.02, Al8 2.47", "H87": "As4 1.75, As73 1.90"}, "bader_charges_e": {"As4": -1.63, "Al8": 2.06, "As73": -0.01, "H87": -0.01, "sum over the atoms from the gas": -0.39}, "gap_eV": {"r²SCAN+rVV10": 1.79, "HSE06-D3(BJ)": 2.13}, "dipole_e_Å": 0.42}, {"state": "the path's end", "is": "a minimum", "energy_eV": -0.81, "lengths_Å": {"As73–Al8": 2.47, "H87–As4": 1.51, "As73–H87": 4.1}, "stiff_vibrations_per_cm": [2172, 2194], "bonded_neighbours_Å": {"As4": "H87 1.51, Al7 2.44, Al16 2.47, Al8 2.56", "Al8": "As5 2.46, As73 2.47, As20 2.50, As4 2.56", "As73": "H88 1.52, C74 2.03, Al8 2.47", "H87": "As4 1.51"}, "bader_charges_e": {"As4": -1.21, "Al8": 2.02, "As73": -0.18, "H87": -0.21, "sum over the atoms from the gas": -0.84}, "gap_eV": {"r²SCAN+rVV10": 1.65, "HSE06-D3(BJ)": 2.08}, "dipole_e_Å": 0.14}]}, "structures": {"about": "Positions in Å of the reacting groups and the atoms that hold them, with the vacuum along +z. The slab is periodic in its plane, so two bonded atoms may be printed a cell apart. The minima and saddles are r²SCAN+rVV10's.", "the path's start": "As4 1.99 3.98 15.48; As5 6.01 4.00 15.51; Al7 0.00 5.15 14.84; Al8 4.00 5.34 15.11; Al16 2.00 2.79 13.35; As20 4.01 7.01 13.32; As73 3.70 6.29 17.50; C74 4.83 7.24 18.86; C75 4.46 8.71 18.83; H76 5.12 9.25 19.52; H77 4.59 9.15 17.84; H78 3.43 8.88 19.15; C79 4.52 6.63 20.22; H80 5.11 7.16 20.98; H81 3.47 6.73 20.49; H82 4.80 5.57 20.26; C83 6.28 7.01 18.47; H84 6.93 7.49 19.21; H85 6.54 5.95 18.44; H86 6.51 7.46 17.50; H87 3.50 4.98 18.21; H88 2.34 6.87 17.78", "the saddle": "As4 2.00 4.14 15.27; As5 6.00 4.01 15.50; Al7 -0.09 5.23 14.82; Al8 4.10 5.51 15.19; Al16 2.01 2.68 13.31; As20 4.02 7.04 13.30; As73 3.37 5.86 17.53; C74 4.44 6.81 18.96; C75 4.12 8.30 18.88; H76 4.72 8.83 19.63; H77 4.36 8.71 17.90; H78 3.07 8.50 19.09; C79 4.04 6.24 20.31; H80 4.61 6.74 21.11; H81 2.98 6.39 20.52; H82 4.25 5.17 20.38; C83 5.91 6.55 18.67; H84 6.52 7.00 19.45; H85 6.14 5.48 18.64; H86 6.21 6.99 17.71; H87 2.41 4.32 16.95; H88 2.18 6.78 17.41", "the path's end": "As4 2.06 4.26 15.16; As5 6.03 3.94 15.51; Al7 -0.15 5.26 14.85; Al8 4.22 5.61 15.46; Al16 2.01 2.72 13.23; As20 4.02 6.97 13.38; As73 3.68 6.76 17.58; C74 5.24 6.41 18.83; C75 4.99 7.32 20.03; H76 5.78 7.17 20.78; H77 4.99 8.37 19.75; H78 4.03 7.10 20.51; C79 5.19 4.95 19.26; H80 5.95 4.76 20.03; H81 4.22 4.69 19.68; H82 5.39 4.28 18.42; C83 6.59 6.75 18.22; H84 7.39 6.60 18.95; H85 6.81 6.11 17.36; H86 6.64 7.79 17.88; H87 1.84 3.32 16.31; H88 4.20 8.10 17.09"}, "run_times": ["relaxations with the learned potential PET-MAD and D3(BJ) (72 atoms): 16 s on 8 vCPUs (AMD EPYC).", "search for the step's paths with the learned potential PET-MAD and D3(BJ) (88 atoms): 618 s on 16 vCPUs (Intel Xeon).", "r²SCAN+rVV10 relaxation in our DFT code, with the learned potential PET-MAD choosing the steps, 7 runs (72 to 88 atoms): 48 to 147 s each on 16 vCPUs (AMD EPYC, Intel Xeon).", "r²SCAN+rVV10 single point in our DFT code, with a search for lower electronic states, 10 runs (72 to 88 atoms): 77 to 183 s each on 16 vCPUs (AMD EPYC, Intel Xeon).", "r²SCAN+rVV10 relaxation of a molecule in our DFT code, with the learned potential PET-MAD choosing the steps (16 atoms): 36 s on 8 vCPUs (AMD EPYC).", "r²SCAN+rVV10 single point of a molecule in our DFT code, with a search for lower electronic states (16 atoms): 24 s on 8 vCPUs (AMD EPYC).", "r²SCAN+rVV10 search for saddles and their ends in our DFT code, with the learned potential PET-MAD choosing the steps (88 atoms): 885 s on 16 vCPUs (AMD EPYC).", "search for the lowest product with the learned potential PET-MAD and D3(BJ) (88 atoms): 340 s on 16 vCPUs (AMD EPYC).", "rev-vdW-DF2 single point in our DFT code, with a search for lower electronic states, 2 runs (72 to 88 atoms): 54 to 122 s each on 16 vCPUs (AMD EPYC, Intel Xeon).", "RPBE single point in our DFT code, with a search for lower electronic states, 2 runs (72 to 88 atoms): 41 to 153 s each on 16 vCPUs (AMD EPYC, Intel Xeon).", "HSE06-D3(BJ) single point in our DFT code, with a search for lower electronic states (88 atoms): 22 s on one H100.", "ωB97M-V single point in our DFT code, with a search for lower electronic states (88 atoms): 58 s on one H100.", "rev-vdW-DF2 single point of a molecule in our DFT code, with a search for lower electronic states (16 atoms): 18 s on 8 vCPUs (AMD EPYC).", "RPBE single point of a molecule in our DFT code, with a search for lower electronic states (16 atoms): 15 s on 8 vCPUs (AMD EPYC).", "HSE06-D3(BJ) single point of a molecule in our DFT code, with a search for lower electronic states (16 atoms): 27 s on 8 vCPUs (AMD EPYC).", "ωB97M-V single point of a molecule in our DFT code, with a search for lower electronic states (16 atoms): 60 s on 8 vCPUs (AMD EPYC).", "HSE06-D3(BJ) single point in our DFT code, with a search for lower electronic states (72 atoms): 22 s on one H200.", "ωB97M-V single point in our DFT code, with a search for lower electronic states (72 atoms): 50 s on one H200.", "rev-vdW-DF2 single points on 3 structures in our DFT code, with a search for lower electronic states (88 atoms): 283 s on 16 vCPUs (AMD EPYC).", "RPBE single points on 3 structures in our DFT code, with a search for lower electronic states (88 atoms): 181 s on 16 vCPUs (AMD EPYC).", "HSE06-D3(BJ) single points on 3 structures in our DFT code, with a search for lower electronic states (88 atoms): 77 s on one H200.", "ωB97M-V single points on 3 structures in our DFT code, with a search for lower electronic states (88 atoms): 162 s on one H200.", "r²SCAN+rVV10 force constants by finite differences in our DFT code, 4 runs (72 to 88 atoms): 349 to 645 s each on 16 vCPUs (AMD EPYC).", "r²SCAN+rVV10 force constants by finite differences in our DFT code (16 atoms): 74 s on 8 vCPUs (AMD EPYC)."]}